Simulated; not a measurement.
{"formula": "MgMnIn4Se8", "space_group": "R3m", "property": "surface energy and work function", "of": {"face": "(0 1 -1 2)", "terminations": ["half a plane of Mg, with Se at 1.30 Å beneath it as cut", "half a plane of Mg, with 2 Se at 1.26 Å beneath it as cut"]}, "method": {"name": "r²SCAN+rVV10 on a slab", "program": "dft", "known_error": "In our r²SCAN tests on four faces of Fe and Ni, work functions were 0.25 to 1.0 eV too low, and Fe's mean surface energy matched measurement; other magnets' are untested."}, "notes": ["The slab was started in the crystal's magnetic order, and no other was tried at the face.", "The surface stress is rough: in our test on one face of a metal, it went from 0.8 to 1.9 N/m with the mesh and the thickness.", "The moments are sizes, for each element's outermost atoms, however deep those lie. Each is within a sphere whose radius is about 0.4 of its atom's shortest bond, so a change in that bond at the face changes the value by that alone.", "The cut leaves half of one plane on each side, and a face that ends in a whole plane can have very different values.", "The cut breaks 4.7 In–Se (2.77 to 2.79 Å), 3.2 Mg–Se (2.56 to 2.60 Å) and 1.6 Mn–Se (2.71 Å) bonds per nm², for the two new faces together.", "The slab's two sides differ, so its energy and stress are their means, and any pair of numbers is in the order of the terminations.", "The slab is bare and stoichiometric. A learned potential (PET-OMat) chose its cut and starting positions, from which r²SCAN+rVV10 relaxed it, with its middle held. A reconstruction may have been missed, and no other thickness was tried.", "The remaining notes are on the crystal's structure and ground state.", "r²SCAN+rVV10 can give a metal moments that are too large, or that the real one lacks, and can choose the wrong order."], "caution": "Some of these results are doubtful; see the notes after them.", "values": {"mean_surface_energy_J_per_m2": 0.56, "work_function_eV": [4.94, 4.99], "mean_tensile_surface_stress_averaged_over_directions_N_per_m": 0.9, "outer_atoms_move_out_from_slab_middle_A": [{"Mg": -2.07}, {"Mg": -1.59}], "moment_within_spheres_of_topmost_atoms_μB": [{"Mn": 4.38}, {"Mn": 4.26}], "their_moment_within_spheres_in_the_crystal_μB": [{"Mn": 4.37}, {"Mn": 4.37}]}, "structure": {"cell": {"a": 7.992, "c": 19.365}, "sites": [["Mg", "3a", 0, 0, 0], ["Mn", "3a", 0, 0, 0.3754], ["In", "3a", 0, 0, 0.7613], ["In", "9b", 0.1622, 0.8378, 0.2149], ["Se", "3a", 0, 0, 0.1343], ["Se", "3a", 0, 0, 0.6241], ["Se", "9b", 0.1516, 0.8484, 0.4642], ["Se", "9b", 0.1771, 0.8229, 0.9624]], "relaxed_in": "r²SCAN+rVV10", "starting_structure": "a calculated one from the Alexandria database", "slab": {"atoms": 56, "thickness_A": 11.3, "surface_cell": {"a": 7.99, "b": 15.87, "gamma": 90.0}}}, "ground_state": {"method": "r²SCAN+rVV10", "program": "dft", "energy_above_hull_meV_per_atom": 15, "magnetic_order": "antiferromagnetic"}, "notes_on_the_results": {"notes": ["Relaxing forms new Mg–Se bonds of 2.85 Å in place of severed ones.", "It moves Mg atoms by up to 2.1 Å, so the values are of a face that has rearranged, and may no longer end as it was cut.", "Another cut of this face gives 0.66 J/m², as the mean of its two sides.", "The remaining notes are on the crystal's structure and ground state.", "The ground state's bands, in r²SCAN+rVV10, touch or overlap only slightly, and that functional can close a real gap."]}, "run_times": {"this_property": ["The learned potential PET-OMat, first guess at the structure, which DFT may not use (28 atoms): 9 s on 4 vCPUs (AMD EPYC).", "The learned potential PET-OMat, screening and relaxations of candidate slabs, 3 runs (at most 96 atoms): from 1.8 min (1 face) to 2.7 min (7 faces) on 16 vCPUs (AMD EPYC), summing to 6.8 min.", "r²SCAN+rVV10 relaxation in a fixed cell, 6 runs (spin-polarised, cell with vacuum): from 69 s (28 atoms, 25 k-points, 5 steps) to 22 min (56 atoms, 15 k-points, 13 steps) on 16 vCPUs, summing to 59 min.", "r²SCAN+rVV10 single point, 10 runs (spin-polarised): from 3.0 min (28 atoms, 308 k-points) to 20 min (56 atoms, 168 k-points) on 16 vCPUs, summing to 68 min.", "r²SCAN+rVV10 single point with band energies, 2 runs (56 atoms, 28 k-points, bands at 14 k-points, spin-polarised, cell with vacuum): 5.6 to 11 min each on 16 vCPUs.", "Together these used 40 vCPU-hours.", "These runs were for 6 cuts of its faces together."]}}